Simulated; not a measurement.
{"formula": "SbSe2", "space_group": "C2/m", "property": "refractive index and optical absorption", "method": {"name": "r²SCAN+rVV10 by independent particles, moved to HSE06's gap, without excitons, local fields, phonons or spin–orbit coupling", "program": "dft", "known_error": "In our tests on 54 crystals with direct gaps over 1.2 eV, it missed the refractive index measured below the gap by 3% on average, while Abbe numbers were about a quarter too high, and absorption near the edge was often only half the measured."}, "notes": ["Local fields would lower the index and the absorption most for light polarised perpendicular to its layers. In our tests on four layered semiconductors, that index less the one within the layers was 0.2 to 0.6 too high, so a large birefringence may be half the real one, and a small one many times too small or of the wrong sign. If p, d or f levels of Sb form a band edge, spin–orbit coupling mixes them, which can brighten a weak or forbidden transition, though not one that parity forbids, and can shrink the spread between polarisations.", "The onsets share the error of HSE06's gap. In our tests on 150 semiconductors to which it gave 1 to 4 eV, HSE06 missed the measured gap by 0.3 eV on average, and was up to about 1 eV too narrow in ionic ones.", "Coordinates of k are in the reciprocal axes of the conventional cell.", "The remaining notes are on the crystal's structure and ground state.", "Without spin–orbit coupling, a narrow gap in r²SCAN+rVV10 of a compound of Sb, Te, Hg or Tl can be too wide as well as too narrow."], "caution": "Some of these results are doubtful; see the notes after them.", "structure": {"cell": {"a": 11.286, "b": 4.031, "c": 7.951, "beta": 109.72}, "sites": [["Sb", "4i", 0.1056, 0, 0.3264], ["Se", "4i", 0.3463, 0, 0.3961], ["Se", "4i", 0.389, 0, 0.927]], "relaxed_in": "r²SCAN+rVV10", "starting_structure": "a calculated one from the Alexandria database"}, "values": {"refractive_index_at_long_wavelengths": 3.53, "electronic_permittivity": 12.5, "refractive_index_at_589_nm": 4.4, "refractive_index_at_589_nm_by_polarisation": {"at 9° from a": 3.52, "nearly perpendicular to the ab plane": 4.62, "along b": 4.95}, "birefringence_at_long_wavelengths": 0.715, "birefringence_at_589_nm": 1.427, "abbe_number": null, "onset_of_direct_absorption_at_1_per_μm_eV": 1.35, "onset_above_band_gap_eV": 0.14, "onset_of_direct_absorption_at_10_per_μm_eV": 2.06, "direct_absorption_at_589_nm_per_μm": 11, "efficiency_of_an_ideal_solar_cell_0.5_μm_thick_by_direct_absorption_percent": 28.8}, "ground_state": {"method": "r²SCAN+rVV10", "program": "dft", "energy_above_hull_meV_per_atom": 10, "magnetic_order": "none"}, "notes_on_the_results": {"notes": ["Every transition is moved up by 0.29 eV, which makes the least direct gap 1.30 eV, as in HSE06. The band gap in HSE06 is 1.21 eV, and without phonons nothing is absorbed between the two.", "The transition across r²SCAN+rVV10's least direct gap, at a point near k = (0.89, 0, −0.38), is weak: its Kane energy 2|p|²/m is 0.59 eV, as a mean over polarisations. The first transition at that point whose mean Kane energy is 1 eV or more lies 0.35 eV higher.", "Some polarisation reaches 1 per μm at 1.30 eV, and at 1.72 eV all of them do, a spread of 0.41 eV.", "Up to 8 eV, the mean ε₂, smoothed, has a peak of 20 at 3.5 eV.", "Light of 589 nm lies above the direct gap, so the index there is the real part of a complex one, which we haven't tested and which can change fast with the wavelength. The mean index rises by 0.4901 from 656 to 486 nm, for an Abbe number of 6.9, which doesn't count, since the crystal absorbs at or near those wavelengths.", "Sunlight (AM1.5G) offers 39.5 mA/cm² above the band gap of 1.21 eV, of which a film 500 nm thick on a mirror, with no reflection at its front, absorbs 34.2. With only the radiative loss of a perfect absorber with that gap, a film's efficiency would be 28.8%.", "Spin–orbit coupling, which is left out, narrows the least direct gap by 0.11 eV, and may move the onsets by as much.", "The remaining notes are on the crystal's structure and ground state.", "The crystal lies 10 meV per atom above another structure of this formula, one built by analogy with a form of BiSe₂, in space group C2/m too but with its atoms arranged differently."]}, "run_times": {"this_property": ["HSE06 single point with band energies (6 atoms, 108 k-points, bands at 7 k-points): 77 s on 16 vCPUs (AMD EPYC).", "r²SCAN+rVV10 single point with independent-particle optics, 2 runs (6 atoms, 120 k-points): 12 s (1 k-point for the optics, 10 empty bands) and 2.7 min (31 empty bands) on 4 vCPUs (AMD EPYC).", "Together these used 32 vCPU-minutes."]}}